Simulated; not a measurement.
{"formula": "Ti5Ru6Sb", "space_group": "Immm", "property": "Mössbauer parameters", "of": {"nucleus": "99Ru"}, "method": {"name": "r²SCAN", "program": "dft", "known_error": "In our tests its isomer shifts missed 11 measured ones by 0.06 mm/s on average, of a range of 1.9."}, "notes": ["The parameters are for atoms at rest. Velocities are for the γ ray of 89.4 keV. The coupling is eQVzz, for the excited level's tabulated quadrupole moment Q of +231 mb (Stone, IAEA, INDC(NDS)-0833, 2021). A site's number counts its element's sites in the structure's order.", "The isomer shift is against Ru metal, from the density at the nucleus by a straight line that is fitted to the measured shifts of 11 sites. Four of those are complex ions, which we calculated in salts of our own choice. We haven't compared this nucleus's calculated couplings with measured ones.", "Spin–orbit coupling is left out, which can move the gradients at and beside Sb. In our tests it moved some heavy elements' by next to nothing, and Bi's in Bi₂Se₃ by over half.", "Where the asymmetry is near 1, the signs and Vzz's axis say little."], "values": {"sites": {"Ru1": {"isomer_shift_mm_per_s": -0.27, "quadrupole_coupling_mm_per_s": -0.06, "Vzz_1e21_V_per_m2": -0.76, "asymmetry": 0.21, "Vzz_axis": "along c"}, "Ru2": {"isomer_shift_mm_per_s": -0.13, "quadrupole_coupling_mm_per_s": 0.04, "Vzz_1e21_V_per_m2": 0.52, "asymmetry": 0.88, "Vzz_axis": "along its bonds to Sb and Ti"}}, "mean_isomer_shift_mm_per_s": -0.17}, "structure": {"cell": {"a": 4.36, "b": 6.169, "c": 13.112}, "sites": [["Ti", "2a", 0, 0, 0], ["Ti", "4i", 0, 0, 0.3325], ["Ti", "4j", 0.5, 0, 0.1678], ["Ru", "4h", 0, 0.2561, 0.5], ["Ru", "8l", 0, 0.2472, 0.1685], ["Sb", "2d", 0.5, 0, 0.5]], "relaxed_in": "r²SCAN", "starting_structure": "a guess, made by putting other elements into another crystal's structure, and relaxing or resizing it with learned potentials"}, "ground_state": {"method": "r²SCAN", "program": "dft", "energy_above_hull_meV_per_atom": 6, "magnetic_order": "none"}, "notes_on_the_results": {"notes": ["By Löwdin's projections, Ru1's d orbitals hold 7.53 electrons, and dxy + dx²−y² − (dxz + dyz)/2 − dz² is 0.00, with z along the axis of Vzz; Ru2's d orbitals hold 7.46 electrons, and dxy + dx²−y² − (dxz + dyz)/2 − dz² is −0.01, with z along the axis of Vzz. These counts move charge from anions to cations, so they compare only between sites with like neighbours, and to about 0.03 electron. A positive imbalance makes Vzz more positive, but uneven p orbitals, which aren't counted, often outweigh it."]}, "run_times": {"this_property": ["r²SCAN single point with electric field gradients (12 atoms, 1,125 k-points): 23 s on 16 vCPUs (AMD EPYC).", "r²SCAN single point with electric field gradients (12 atoms, 480 k-points): 30 s on 4 vCPUs (AMD EPYC).", "r²SCAN single point (12 atoms, 480 k-points): 44 s on 4 vCPUs (AMD EPYC).", "Together these used 11 vCPU-minutes."]}}